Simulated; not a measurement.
{"formula": "Cs2PbICl3", "space_group": "I4mm", "property": "orbital make-up of the electronic states", "method": {"name": "r²SCAN+rVV10, with Löwdin's projections of the states", "program": "our DFT code", "known_error": "In our tests on 61 crystals, our DFT code and VASP agreed within 0.05 eV on a centre and 1 point on a share nine times in ten, but another choice of orbitals often changes a share by 10 to 60% of itself, and typically moves a centre by 0.1 eV, or by 0.3 for an early metal's d and 0.7 for a metal's p."}, "notes": ["Our DFT code projects the states on free atoms' orbitals, made orthogonal by Löwdin's method, and our own script averages over energy, so counts and shares are approximate.", "A shell's centre is the mean energy of the middle 80% of its filled states, over all its element's atoms, and its marks are the means around their 10% and 90% points. Its count includes its share of the bonds, so a formally empty shell has one too.", "Energies are from the valence-band top, and states are counted down to −17 eV. A shell may have gaps between its marks, so its centre is a mean and needn't be a level. Weight in a distant band can pull a mark far out, and the centre too.", "The shares of the highest filled and the lowest empty state are means over any states that are degenerate with them. Those within 0.3 eV can differ, since a flatter band nearby can outweigh that state.", "The rest of the states lies in shells that aren't named, such as most elements' outer s, or in no orbital, as between the atoms. Most metals' empty p shells aren't projected on, so their neighbours' counts and shares take in part of that weight.", "The empty d shell of Cs isn't projected on, so the other atoms' shares take in part of that weight.", "These states are calculated without spin–orbit coupling, which would split Cs 5p, I 5p and Pb 6p.", "The remaining notes are on the crystal's structure and ground state.", "Without spin–orbit coupling, the gap in r²SCAN+rVV10 of a halide of Tl or Pb is typically about 10% too narrow.", "With spin–orbit coupling a gap in r²SCAN+rVV10 is usually too narrow, so it needn't be nearer the real one than the gap without."], "structure": {"cell": {"a": 5.624, "c": 18.127}, "sites": [["Cs", "2a", 0, 0, 0], ["Cs", "2a", 0, 0, 0.2689], ["Pb", "2a", 0, 0, 0.6183], ["I", "2a", 0, 0, 0.7977], ["Cl", "2a", 0, 0, 0.464], ["Cl", "4b", 0, 0.5, 0.1254]], "relaxed_in": "r²SCAN+rVV10", "starting_structure": "a calculated one from the Open Quantum Materials Database"}, "values": {"filled_shells": {"Cs 5p": {"electrons_per_atom": 6.0, "centre_eV": -7.63, "lower_mark_eV": -7.7, "upper_mark_eV": -7.5}, "Pb 6s": {"electrons_per_atom": 1.9, "centre_eV": -6.51, "lower_mark_eV": -9.1, "upper_mark_eV": -0.8}, "Pb 6p": {"electrons_per_atom": 1.4, "centre_eV": null, "lower_mark_eV": null, "upper_mark_eV": -2.0}, "I 5p": {"electrons_per_atom": 5.6, "centre_eV": -1.07, "lower_mark_eV": -2.0, "upper_mark_eV": -0.7}, "Cl 3p": {"electrons_per_atom": 5.6, "centre_eV": -2.48, "lower_mark_eV": -4.0, "upper_mark_eV": -1.6}}, "shares_within_0.3_eV_of_the_valence_band_top_percent": {"Cl 3p": 49, "Pb 6s": 26, "I 5p": 21, "Pb 6p": 2, "the rest": 2}, "shares_within_0.3_eV_of_the_conduction_band_bottom_percent": {"Pb 6p": 79, "Cl 3p": 4, "I 5p": 1, "the rest": 16}, "shares_of_the_highest_filled_state_percent": {"Cl 3p": 55, "Pb 6s": 29, "I 5p": 14, "the rest": 2}, "shares_of_the_lowest_empty_state_percent": {"Pb 6p": 80, "Cl 3p": 1, "I 5p": 1, "the rest": 18}}, "ground_state": {"method": "r²SCAN+rVV10", "program": "our DFT code", "energy_above_hull_meV_per_atom": 22, "magnetic_order": "none"}, "notes_on_the_results": {"notes": ["Part of Pb 6p lies far down, among the s bands, which pull its lower mark down to −14.9 eV, and can pull its centre too, which comes out at −5.14 eV, so neither is given as a value.", "The highest energy at which Cs 5p holds most of the states is −7.49 eV, with no empty range between that and the next filled states."]}, "run_times": {"this_property": ["Our DFT code, r²SCAN+rVV10 single point with density of states (7 atoms, 5×5×5 k-mesh, 11×11×11 k-mesh for the density of states): 44 s on 16 vCPUs (Intel Xeon)."]}}